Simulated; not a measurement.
{"formula": "CeCrS3", "space_group": "Pnma", "property": "relaxed structure and formation energy", "method": {"name": "r²SCAN", "program": "dft", "known_error": "On compounds other than oxides and halides in our tests, it missed measured formation enthalpies by 0.06 eV per atom and volumes by 1.6% on average."}, "notes": ["The hull is built from a list of measured and predicted phases of these elements, in the same method. Most of those were relaxed by a learned potential and then loosely by DFT, which in a few left the potential's cell as it was.", "In our tests the cohesive energies of 22 transition metals missed by 0.4 eV per atom on average, and a compound carries its elements' errors in proportion.", "A label such as S1 counts that element's sites, in the structure's order.", "The measured crystal that matches it was made under high pressure, and may be only metastable at normal pressure.", "The formation energy is relative to fcc Ce, antiferromagnetic bcc Cr and orthorhombic S₈.", "Our list of phases has no other structure of this formula, so none was compared.", "r²SCAN leaves the 4f electron of trivalent Ce at the Fermi level, which can make an insulator a metal. A partly filled 4f shell has several states in r²SCAN, and a calculation can end in one that is up to 0.1 eV per atom above the lowest.", "Beside the open 4f shell of trivalent Ce, Eu or Yb, the gap in r²SCAN usually opens at the 4f levels, and was 4 to 8 times too narrow in our tests on five oxides.", "r²SCAN can choose the wrong magnetic order, or give one to a crystal that really has none.", "The moment on Ce is the spin alone, without the orbital moment, which opposes the spin and is usually larger."], "caution": "Some of these results are doubtful; see the notes after them.", "values": {"formation_energy_eV_per_atom": -1.75, "energy_above_hull_meV_per_atom": 0, "cohesive_energy_eV_per_atom": 5.01, "band_gap_eV": 0.27, "gap_is_direct": true, "least_direct_gap_eV": 0.27, "density_g_per_cm3": 4.92, "volume_Å3_per_atom": 19.45, "magnetic_order": "ferrimagnetic", "kind_of_order_is_decided_in_this_method": false, "net_moment_μB_per_formula_unit": 0.5, "dimensions_of_bonding": 3, "is_polar": false, "nearest_neighbours_Å": {"Cr–S": 2.38, "Ce–S": 2.94}, "neighbours": {"Ce": "9 S at 2.94 to 3.23 Å, 1 Cr at 3.55 Å and 2 Ce at 3.78 Å", "Cr": "6 S (2 at 2.38, 2 at 2.44 and 2 at 2.47 Å) [CrS₆ octahedron, angles 79 to 102°]", "S1": "1 Cr at 2.38 Å and 4 Ce (2 at 2.96 and 2 at 2.97 Å)", "S2": "2 Cr at 2.47 Å (100° apart) and 3 Ce (2 at 2.94 and 1 at 3.04 Å)", "S3": "3 Cr (1 at 2.38 and 2 at 2.44 Å) and 2 Ce at 3.01 and 3.23 Å"}, "shortest_distances_of_other_pairs_Å": {"Cr–Cr": 3.41}, "lowest_mixture_of_other_formulas": [{"formula": "Ce2S3", "space_group": "Pnma", "share_of_atoms": 0.5, "formation_energy_eV_per_atom": -2.422, "structure_is_from": "the Materials Project"}, {"formula": "Cr2S3", "space_group": "R-3", "share_of_atoms": 0.5, "formation_energy_eV_per_atom": -1.044, "structure_is_from": "the Materials Project"}], "energy_above_that_mixture_meV_per_atom": -16}, "structure": {"cell": {"a": 7.835, "b": 3.785, "c": 13.116}, "sites": [["Ce", "4c", 0.0868, 0.25, 0.1716], ["Cr", "4c", 0.3417, 0.25, 0.9475], ["S", "4c", 0.1963, 0.25, 0.7881], ["S", "4c", 0.3367, 0.25, 0.506], ["S", "4c", 0.4852, 0.25, 0.1073]], "relaxed_in": "r²SCAN", "before_relaxation": {"source": "a measured one from the Crystallography Open Database", "space_group": "Pnma", "cell": {"a": 7.76, "b": 3.79, "c": 13.16}, "sites": [["Ce", "4c", 0.091, 0.25, 0.172], ["Cr", "4c", 0.345, 0.25, 0.952], ["S", "4c", 0.196, 0.25, 0.787], ["S", "4c", 0.32, 0.25, 0.511], ["S", "4c", 0.483, 0.25, 0.112]]}}, "measured": ["Measured at an unlisted temperature: a = 7.760 Å, b = 3.790 Å and c = 13.160 Å (Kikkawa et al., Materials Research Bulletin 34, 279, 1999; COD 1521396). That crystal was made under high pressure. The relaxed volume is 0.5% larger. In the measured cell, the relaxed fractional coordinates put every atom within 0.15 Å of its measured place."], "notes_on_the_results": {"notes": ["DFT reaches this structure both by itself and after a learned potential has taken the relaxation's first steps. No distortion of lower symmetry was looked for, except any that an order of spins or orbitals brings, so the crystal may be unstable against one.", "Through its 9 S, Ce shares faces with 4 Ce and 1 Cr, edges with 2 Ce and 4 Cr, and corners with 4 Ce and 5 Cr. Through its 6 S, Cr shares a face with 1 Ce, edges with 4 Ce and 4 Cr, and corners with 5 Ce.", "The relaxed crystal is itself among the listed phases, one from the Materials Project, and the Materials Project or the COD lists a sample in its space group.", "The magnetic order is undecided, since the lowest states are too close to rank with confidence.", "Relaxing the crystal in its magnetic order failed or led to another order, so its structure is not its own minimum.", "A distortion to a lower symmetry shifts atoms by up to 0.02 Å, which is averaged out in the structure that is given.", "The band gap is direct, at Γ. Both edges of the gap belong to the majority spin."]}, "run_times": {"relaxation_and_ground_state": ["The learned potential PET-OMat, first guess at the structure, which DFT may not use (20 atoms): 17 s on 4 vCPUs (Intel Xeon).", "r²SCAN single point, 3 runs (20 atoms): from 91 s (84 k-points, light settings) to 2.4 min (24 k-points, spin-polarised) on 4 vCPUs (AMD EPYC), summing to 6.2 min.", "r²SCAN single point, 62 runs (spin-polarised): from 40 s (20 atoms, 84 k-points, light settings) to 27 min (20 atoms, 112 k-points) on 16 vCPUs, summing to 3.2 h.", "r²SCAN single point, 3 runs (40 atoms, spin-polarised): from 19 min (48 k-points, light settings) to 45 min (60 k-points) on 32 vCPUs (AMD EPYC), summing to 1.7 h.", "r²SCAN relaxation, 6 runs (spin-polarised): from 2.0 min (20 atoms, 36 k-points, 6 steps) to 22 min (20 atoms, 48 k-points, 9 steps) on 16 vCPUs (AMD EPYC), summing to 66 min.", "r²SCAN relaxation, 7 runs (40 atoms, spin-polarised): from 40 min (60 k-points, 2 steps) to 3.0 h (60 k-points, 9 steps) on 32 vCPUs, summing to 11 h.", "r²SCAN relaxation, with its SCF unconverged, 8 runs (spin-polarised): from 2.7 min (20 atoms, 48 k-points) to 27 min (40 atoms, 60 k-points) on 16 vCPUs (AMD EPYC), summing to 2.1 h.", "r²SCAN single point, with its SCF unconverged, 4 runs (spin-polarised): from 10 min (20 atoms, 112 k-points) to 22 min (40 atoms, 60 k-points) on 16 vCPUs (AMD EPYC), summing to 69 min.", "r²SCAN single point with band energies, with its SCF unconverged, 2 runs (20 atoms, 112 k-points, spin-polarised): 7.9 min (bands at 166 k-points) and 8.4 min (bands at 7 k-points) on 16 vCPUs (AMD EPYC).", "r²SCAN single point with band energies, 2 runs (20 atoms, 112 k-points, spin-polarised): 20 min (bands at 166 k-points) and 22 min (bands at 7 k-points) on 16 vCPUs (AMD EPYC).", "Together these used 528 vCPU-hours."]}}